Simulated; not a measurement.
{"formula": "Sr3LaV2O8", "space_group": "Amm2", "property": "a calculation that gave no result", "of": {"calculation": "a fit to the energies of spin orders", "settings": {"transition": "Néel"}}, "method": {"name": "a fit to the energies of spin orders, for the crystal as relaxed in r²SCAN+U (U = 1 eV on V)", "program": "The DFT code for the ground state"}, "notes": ["The remaining notes are on the crystal's structure and ground state.", "In our tests on oxides, the gap in r²SCAN with a U missed measured ones by 0.5 eV on average, and was about as often too wide as too narrow.", "r²SCAN+U can choose the wrong magnetic order, or give one to a crystal that really has none."], "caution": "The crystal's structure or ground state is in some doubt; see the notes after the results.", "structure": {"cell": {"a": 5.45, "b": 5.446, "c": 12.6}, "sites": [["Sr", "2a", 0, 0, 0.0011], ["Sr", "2a", 0, 0, 0.288], ["Sr", "2b", 0.5, 0, 0.5], ["La", "2b", 0.5, 0, 0.7873], ["V", "2a", 0, 0, 0.6396], ["V", "2b", 0.5, 0, 0.1441], ["O", "2a", 0, 0, 0.4891], ["O", "2a", 0, 0, 0.8035], ["O", "2b", 0.5, 0, 0.3083], ["O", "2b", 0.5, 0, 0.9719], ["O", "8f", 0.2516, 0.2475, 0.6458]], "relaxed_in": "r²SCAN+U (U = 1 eV on V)", "starting_structure": "a guess, made by putting other elements into another crystal's structure, and relaxing or resizing it with learned potentials"}, "ground_state": {"method": "r²SCAN+U", "program": "dft", "energy_above_hull_meV_per_atom": 0, "magnetic_order": "antiferromagnetic", "kind_of_order_is_decided_in_this_method": false}, "notes_on_the_results": {"notes": ["The calculation in r²SCAN+U (U = 1 eV on V) gave no ordering temperature. The couplings were to be fitted to the energies of collinear orders. 15 runs were made, in cells of up to 28 atoms, of which 4 are left out, for moments that changed their sizes or directions. The k-meshes have 60 to 120 points. That leaves too few to fix the couplings, so there are no values. Spins that turn over or change size with their order don't follow a Heisenberg model.", "The remaining notes are on the crystal's structure and ground state.", "The magnetic order is undecided, since the lowest states are too close to rank with confidence.", "The gap depends on the order: in r²SCAN+U and on the same k-points, another state, with a net moment of 3.0 μB per formula unit, has a gap that is 0.17 eV narrower."]}, "run_times": {"this_calculation": ["r²SCAN+U single point, 13 runs (28 atoms, spin-polarised): from 22 s (72 k-points) to 41 s (60 k-points) on 16 vCPUs, summing to 6.3 min.", "r²SCAN+U single point, 2 runs (14 atoms, 120 k-points, spin-polarised): 34 to 38 s each on 4 vCPUs (AMD EPYC).", "Together these used 1.8 vCPU-hours."]}}